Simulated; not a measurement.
{"formula": "LaY3Ni8", "space_group": "R3m", "property": "optical response and colour of a metal", "method": {"name": "r²SCAN", "program": "dft", "known_error": "In our tests on 21 metals, its reflectance near 633 nm missed the measured one by 4 percentage points in the median, but by 19 to 28 in copper, TiN and AuAl₂, and in an earlier test by 38 in VN."}, "notes": ["The spectrum is that of independent particles, without local fields or spin–orbit coupling. The free electrons' damping isn't calculated, but taken as 0.1 eV. The transitions between bands are smeared by 0.1 eV, and their lifetimes, which would smooth peaks and dips, are left out.", "A reflectance is a flat surface's at normal incidence, and the colour is that of its mirror reflection in daylight. They and ε are means over polarisations. The film is free-standing and has that mean ε, and the sunlight is AM1.5G. The sphere is far smaller than the wavelength, and a value for a range is a mean over photon energy.", "r²SCAN misplaces the f levels of La, so the transitions from or to them are unreliable.", "The lowest plasmon is taken as the first energy at which ε₁ rises through zero with an ε₂ under 2, or under 5 if that zero is sharp. The strongest peak of energy loss can lie far higher. Over 8 eV ε₁ often grazes zero, so the plasmon can be many eV wide, and another zero could have counted. Its energy hasn't been tested against measurement."], "structure": {"cell": {"a": 5.069, "c": 24.827}, "sites": [["La", "3a", 0, 0, 0], ["Y", "3a", 0, 0, 0.1257], ["Y", "3a", 0, 0, 0.5004], ["Y", "3a", 0, 0, 0.6249], ["Ni", "3a", 0, 0, 0.3123], ["Ni", "3a", 0, 0, 0.8128], ["Ni", "9b", 0.1662, 0.8338, 0.3976], ["Ni", "9b", 0.1684, 0.8316, 0.8947]], "relaxed_in": "r²SCAN", "starting_structure": "a calculated one from the Alexandria database"}, "values": {"unscreened_plasma_energy_of_free_electrons_eV": 2.56, "least_unscreened_plasma_energy_over_polarisations_eV": 2.49, "polarisation_of_plasmon_and_onset": "none, as they are those of the mean ε", "lowest_plasmon_eV": 12.83, "interband_onset_eV": null, "reflectance_percent": {"450 nm": 55, "550 nm": 60, "633 nm": 58, "650 nm": 58}, "permittivity_at_633_nm": {"ε1": -0.9, "ε2": 26}, "interband_ε2": {"0.5 eV": 69, "0.75 eV": 65, "1 eV": 64, "1.25 eV": 41, "1.5 eV": 31, "2 eV": 26, "3 eV": 16, "5 eV": 7.4}, "plasmonic_quality_−ε1/ε2_at_633_nm": 0.03, "colour_CIELAB": {"L*": 81, "a*": -2, "b*": 3, "C*": 4}, "sunlight_absorbed_by_an_opaque_piece_percent": 38, "daylight_through_a_10_nm_film_percent": 18, "width_of_hyperbolic_range_eV": 0.0, "absorption_of_a_small_sphere_in_water_um2_per_um3": {"400 to 700 nm": 14, "700 to 1350 nm": 4.2}, "mean_interband_ε2_from_800_to_2500_nm": 54}, "ground_state": {"method": "r²SCAN", "program": "dft", "energy_above_hull_meV_per_atom": 16, "magnetic_order": "none"}, "notes_on_the_results": {"notes": ["The free electrons' plasma energy is 2.56 eV (2.6 across c and 2.5 along c). The mean ε₁ first rises through zero at 0.35 eV, but with an ε₂ of 105 that is too damped to count as a plasmon. The lowest zero that is sharp, or has little loss, is the plasmon at 12.83 eV.", "The mean ε₂ of the transitions between bands is already over 1 at 0.3 eV, the lowest energy that is looked at, so no onset is given. A clear window, in which it stays under 1 just above the plasmon, is looked for only where the plasmon lies under 5 eV.", "The absorption of a small sphere of it in water has no strong, clear peak between 0.5 and 5 eV, but rises to 71 μm² per μm³ by 5 eV. The sphere's plasmon needs ε₁ near −3.5 and a small ε₂.", "From 0.34 eV to 0.40 eV, ε₁ is negative for one polarisation and positive for another, and that is the widest of several such stretches. But to count as hyperbolic it has to be larger in size than ε₂ in both, and no such range is 0.05 eV wide. Within that stretch it comes nearest at 0.36 eV, where ε is 4.1 + 100i across c and −4.6 + 104i along c."]}, "run_times": {"this_property": ["r²SCAN single point with independent-particle optics (12 atoms, 392 k-points, 219 bands, k·p interpolation between the k-points): 5.0 min on 4 vCPUs (AMD EPYC)."]}}